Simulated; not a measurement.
{"formula": "LaScTeO6", "space_group": "P-31c", "property": "infrared spectrum", "method": {"name": "r²SCAN, from the harmonic vibrations at Γ and the Born charges", "program": "dft", "known_error": "In our tests of r²SCAN on 200 measured infrared and Raman lines of 41 crystals, half of the frequencies were within 1.6% and nine in ten within 7%, soft ones worst, but no intensity was compared with a measurement."}, "notes": ["By symmetry, the optical modes are 3A1g + 8Eg, seen in Raman spectra alone; 5A2u + 9Eu, seen in infrared spectra alone; and 4A1u + 5A2g, seen in neither.", "Only a few kinds of bond are examined in naming a mode's motion, so it may also stretch others.", "The lines are at their harmonic, transverse frequencies. Stability away from Γ wasn't calculated. Intensities are areas, averaged over directions and for a mole of the formula as it's written. A relative one has the largest as 100, and is null where symmetry forbids the line. Brackets give the direction of the field that is absorbed. Only the main shares of the kinetic energy are given.", "The values leave out spin–orbit coupling.", "The remaining notes are on the crystal's structure and ground state.", "The gap in r²SCAN is typically 20 to 30% too narrow, by our tests."], "caution": "Some of these results are doubtful; see the notes after them.", "values": {"infrared_active_lines": 14, "strongest_line_cm-1": 405, "its_intensity_km_per_mol": 1635, "total_intensity_km_per_mol": 7819, "highest_polar_longitudinal_frequency_cm-1": 726, "lines": [{"frequency_cm-1": 91, "symmetry": "Eg", "relative_intensity": null, "raman_active": true, "kinetic_energy": "Te 48%, O 36%, Sc 16%"}, {"frequency_cm-1": 98, "symmetry": "Eu (⊥ c)", "relative_intensity": 0, "raman_active": false, "kinetic_energy": "La 99%"}, {"frequency_cm-1": 108, "symmetry": "A2u (∥ c)", "relative_intensity": 12, "raman_active": false, "kinetic_energy": "La 43%, O 40%, Te 16%"}, {"frequency_cm-1": 122, "symmetry": "A2g", "relative_intensity": null, "raman_active": false, "kinetic_energy": "Te 58%, O 38%"}, {"frequency_cm-1": 125, "symmetry": "Eu (⊥ c)", "relative_intensity": 28, "raman_active": false, "kinetic_energy": "La 64%, O 17%"}, {"frequency_cm-1": 169, "symmetry": "A2g", "relative_intensity": null, "raman_active": false, "kinetic_energy": "Sc 80%"}, {"frequency_cm-1": 177, "symmetry": "A1u", "relative_intensity": null, "raman_active": false, "kinetic_energy": "La 97%"}, {"frequency_cm-1": 181, "symmetry": "A2u (∥ c)", "relative_intensity": 3, "raman_active": false, "kinetic_energy": "Sc 67%"}, {"frequency_cm-1": 187, "symmetry": "Eu (⊥ c)", "relative_intensity": 0, "raman_active": false, "kinetic_energy": "O 96%"}, {"frequency_cm-1": 220, "symmetry": "Eg", "relative_intensity": null, "raman_active": true, "kinetic_energy": "O 95%"}, {"frequency_cm-1": 248, "symmetry": "A2u (∥ c)", "relative_intensity": 12, "raman_active": false, "kinetic_energy": "O 72%"}, {"frequency_cm-1": 285, "symmetry": "A2g", "relative_intensity": null, "raman_active": false, "kinetic_energy": "O 83%, Te 17%"}, {"frequency_cm-1": 304, "symmetry": "A1u", "relative_intensity": null, "raman_active": false, "kinetic_energy": "O 99%"}, {"frequency_cm-1": 313, "symmetry": "Eu (⊥ c)", "relative_intensity": 57, "raman_active": false, "kinetic_energy": "O 77%, Sc 18%"}, {"frequency_cm-1": 326, "symmetry": "Eg", "relative_intensity": null, "raman_active": true, "kinetic_energy": "O 74%, Sc 22%"}, {"frequency_cm-1": 337, "symmetry": "A1g", "relative_intensity": null, "raman_active": true, "kinetic_energy": "O 100%"}, {"frequency_cm-1": 350, "symmetry": "Eu (⊥ c)", "relative_intensity": 12, "raman_active": false, "kinetic_energy": "Sc 58%, Te 25%, O 16%"}, {"frequency_cm-1": 352, "symmetry": "Eg", "relative_intensity": null, "raman_active": true, "kinetic_energy": "Sc 51%, Te 27%, O 22%"}, {"frequency_cm-1": 405, "symmetry": "Eu (⊥ c)", "relative_intensity": 100, "raman_active": false, "kinetic_energy": "O 86%"}, {"frequency_cm-1": 418, "symmetry": "Eg", "relative_intensity": null, "raman_active": true, "kinetic_energy": "O 89%"}, {"frequency_cm-1": 472, "symmetry": "A2u (∥ c)", "relative_intensity": 60, "raman_active": false, "kinetic_energy": "O 66%, Sc 19%"}, {"frequency_cm-1": 475, "symmetry": "Eu (⊥ c)", "relative_intensity": 86, "raman_active": false, "kinetic_energy": "O 92%"}, {"frequency_cm-1": 480, "symmetry": "Eg", "relative_intensity": null, "raman_active": true, "kinetic_energy": "O 92%"}, {"frequency_cm-1": 526, "symmetry": "A2g", "relative_intensity": null, "raman_active": false, "kinetic_energy": "O 89%"}, {"frequency_cm-1": 547, "symmetry": "Eu (⊥ c)", "relative_intensity": 19, "raman_active": false, "kinetic_energy": "O 99%", "motion": "stretches Te–O"}, {"frequency_cm-1": 566, "symmetry": "Eg", "relative_intensity": null, "raman_active": true, "kinetic_energy": "O 98%", "motion": "stretches Te–O"}, {"frequency_cm-1": 583, "symmetry": "A1g", "relative_intensity": null, "raman_active": true, "kinetic_energy": "O 100%"}, {"frequency_cm-1": 587, "symmetry": "A1u", "relative_intensity": null, "raman_active": false, "kinetic_energy": "O 99%"}, {"frequency_cm-1": 598, "symmetry": "A2u (∥ c)", "relative_intensity": 45, "raman_active": false, "kinetic_energy": "O 89%", "motion": "stretches Te–O"}, {"frequency_cm-1": 626, "symmetry": "Eu (⊥ c)", "relative_intensity": 44, "raman_active": false, "kinetic_energy": "O 93%", "motion": "stretches Te–O"}, {"frequency_cm-1": 637, "symmetry": "Eg", "relative_intensity": null, "raman_active": true, "kinetic_energy": "O 93%", "motion": "stretches Te–O"}, {"frequency_cm-1": 700, "symmetry": "A1u", "relative_intensity": null, "raman_active": false, "kinetic_energy": "O 99%", "motion": "stretches Te–O"}, {"frequency_cm-1": 701, "symmetry": "A1g", "relative_intensity": null, "raman_active": true, "kinetic_energy": "O 100%", "motion": "stretches Te–O"}, {"frequency_cm-1": 720, "symmetry": "A2g", "relative_intensity": null, "raman_active": false, "kinetic_energy": "O 80%", "motion": "stretches Te–O"}]}, "structure": {"cell": {"a": 5.348, "c": 10.247}, "sites": [["La", "2b", 0, 0, 0], ["Sc", "2c", "1/3", "2/3", 0.25], ["Te", "2d", "2/3", "1/3", 0.25], ["O", "12i", 0.0249, 0.3809, 0.6437]], "relaxed_in": "r²SCAN", "starting_structure": "a calculated one from the Alexandria database"}, "ground_state": {"method": "r²SCAN", "program": "dft", "energy_above_hull_meV_per_atom": 7, "magnetic_order": "none"}, "notes_on_the_results": {"notes": ["The second strongest line, at 475 cm⁻¹, is 86% as strong as the strongest, so a small error could make them change places.", "The Born charges, as means over directions and each element's atoms, are 4.47 for La, 3.63 for Sc, 5.12 for Te and −2.20 for O. A line's dipole needn't follow from the mean Born charges, since their principal values run from 2.55 to 4.17 for Sc and from −2.92 to −1.22 for O."]}, "run_times": {"this_property": ["r²SCAN DFPT Γ-point phonons, permittivity and Born charges with their ground state (18 atoms, 48 k-points, further k-points of its own for the field's response): 35 s on 16 vCPUs (AMD EPYC)."]}}